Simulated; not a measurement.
{"material": "amorphous Y₀.₆La₀.₄O₁.₅ on 4H-SiC", "family": "amorphous insulators on GaN and silicon carbide", "design": {"channel": "4H-SiC", "host": "Y", "guest": "La", "share": 0.4, "nitrogen": 0}, "what": "one cell of amorphous Y₀.₆La₀.₄O₁.₅", "formula": "La15Y23O57", "method": "Quenched from the melt with the learned potential PET-MAD, which also gave the vibrations, and relaxed with its cell in r²SCAN (our DFT code). The gap with vibrations is from one snapshot, so its difference from the gap at rest is noisy. A gap is at Γ. It passes over one filled level for every 20 anions, and up to as many empty ones that are spread over fewer than ten atoms. The optical permittivity is from r²SCAN in VASP.", "check_against_measurements": {"summary": "Barriers for holes were compared with 18 photoemission values from three groups, mostly of simple oxides on GaN. A change of insulator within one group's values was 0.63 eV off, against 1.03 eV for predicting no change, but among the metal oxides alone it was hardly better than predicting no change. Barriers for electrons failed the same check (1.6 eV off, no better than no change), and oxynitrides, the interface's own dipole and the other properties are unchecked.", "properties": {"barrier for holes": {"bar": "missed, with an error in a change of 0.63 eV, where 0.5 was allowed and predicting no change gives 1.03", "least_change_taken_as_resolved": "0.65 eV"}}, "failed": {"barrier for electrons": "an error in a change of 1.63 eV, against a bar of 0.50 and 1.60 for predicting no change"}}, "known_limit": "Against 12 measured cases on GaN and SiC, ten of this method's conduction edges were within about 0.8 eV, as often high as low. MgO's was about 3 eV too low, and that of an oxide of Al and Ti 1.5 eV too high. So a change in the barrier for electrons between insulators was no better than predicting none.", "caveats": ["By our own rule, a cell is partly crystallised if its cations' strongest Bragg peak is over half a perfect crystal's. Glassy ones have 0.15 to 0.4 of it, and some lie between.", "The hybrid's gaps of these glasses can miss those of real films by about 2 eV either way. Silica's is 9.9 eV against a measured 8.9 (Afanas'ev and Stesmans, 2000), and MgO's barriers on GaN are 2.3 eV for holes and 0.1 for electrons, against a measured 1.2 and 2.8 (Supardan and colleagues, 2019)."], "quench_ps": 13.8, "partly_crystallised": false, "density_g_cm3": 5.531, "optical_permittivity_zz": 4.072, "gap_ev": {"r2scan": 3.956, "hse06": 4.953, "dielectric_dependent_pbe0": 5.648, "dielectric_dependent_pbe0_with_vibrations": 5.559}, "cations": {"La": {"anions_around": 6.533, "median_bond_angstrom": 2.45}, "Y": {"anions_around": 5.87, "median_bond_angstrom": 2.268}}, "largest_force_left_ev_angstrom": 0.051, "structure_from_learned_potential": {"lattice_angstrom": [[11.514, 0.0, 0.0], [0.0, 11.514, 0.0], [0.0, 0.0, 11.514]], "sites_fractional": [["Y", 0.4461, 0.2201, 0.6381], ["La", 0.912, 0.9094, 0.386], ["O", 0.5081, 0.9403, 0.1788], ["La", 0.4544, 0.3848, 0.1481], ["O", 0.8418, 0.0458, 0.529], ["O", 0.07, 0.5506, 0.0003], ["O", 0.5364, 0.5649, 0.528], ["La", 0.6199, 0.1559, 0.3336], ["O", 0.0934, 0.3499, 0.445], ["Y", 0.4059, 0.6117, 0.3795], ["O", 0.0838, 0.8326, 0.1197], ["O", 0.305, 0.6718, 0.208], ["La", 0.9441, 0.1348, 0.8723], ["O", 0.0615, 0.5789, 0.6175], ["O", 0.6437, 0.9703, 0.9556], ["O", 0.7173, 0.5612, 0.7346], ["O", 0.3411, 0.6669, 0.7262], ["O", 0.312, 0.7674, 0.4396], ["O", 0.0825, 0.9297, 0.5487], ["Y", 0.9413, 0.6372, 0.7677], ["La", 0.7135, 0.5953, 0.2265], ["O", 0.5407, 0.0785, 0.7265], ["Y", 0.232, 0.6037, 0.8965], ["O", 0.8242, 0.6989, 0.9192], ["Y", 0.6909, 0.6845, 0.578], ["O", 0.2612, 0.4454, 0.7924], ["Y", 0.689, 0.4022, 0.4476], ["O", 0.6804, 0.1705, 0.118], ["O", 0.7936, 0.0161, 0.7688], ["Y", 0.3712, 0.078, 0.1527], ["La", 0.4312, 0.8403, 0.7791], ["Y", 0.352, 0.9639, 0.4549], ["Y", 0.1863, 0.0716, 0.6622], ["Y", 0.94, 0.2106, 0.4689], ["O", 0.5461, 0.6941, 0.2886], ["O", 0.433, 0.2191, 0.0168], ["O", 0.024, 0.1824, 0.6509], ["Y", 0.1518, 0.8932, 0.9516], ["O", 0.3458, 0.379, 0.5595], ["O", 0.5353, 0.3558, 0.7608], ["O", 0.6338, 0.4065, 0.2646], ["La", 0.1107, 0.376, 0.6723], ["La", 0.9747, 0.5378, 0.4336], ["Y", 0.4248, 0.4965, 0.6796], ["O", 0.9365, 0.4458, 0.7781], ["O", 0.3126, 0.7851, 0.9497], ["O", 0.2948, 0.4527, 0.0318], ["La", 0.46, 0.7468, 0.0914], ["O", 0.8006, 0.2714, 0.3437], ["O", 0.2942, 0.1934, 0.7564], ["O", 0.9257, 0.0257, 0.0385], ["O", 0.0725, 0.9878, 0.8024], ["O", 0.9631, 0.5562, 0.2323], ["Y", 0.6711, 0.5764, 0.9249], ["Y", 0.1901, 0.7992, 0.2772], ["Y", 0.9384, 0.9483, 0.6652], ["O", 0.6104, 0.8334, 0.6809], ["O", 0.7477, 0.0038, 0.2931], ["O", 0.0018, 0.0808, 0.3404], ["O", 0.7893, 0.2755, 0.8977], ["O", 0.8551, 0.7785, 0.679], ["La", 0.1548, 0.4557, 0.1783], ["Y", 0.9541, 0.407, 0.9602], ["Y", 0.2728, 0.2845, 0.9179], ["Y", 0.6645, 0.0025, 0.599], ["Y", 0.2788, 0.2891, 0.3945], ["O", 0.3062, 0.9171, 0.643], ["O", 0.2154, 0.2626, 0.2027], ["O", 0.5377, 0.9927, 0.4486], ["O", 0.6154, 0.2431, 0.5303], ["O", 0.0952, 0.7303, 0.8324], ["O", 0.5555, 0.561, 0.0781], ["O", 0.2649, 0.9766, 0.2844], ["O", 0.0567, 0.7335, 0.3997], ["Y", 0.7536, 0.9871, 0.1067], ["La", 0.7524, 0.3628, 0.7175], ["La", 0.1741, 0.7525, 0.5939], ["Y", 0.7899, 0.3154, 0.1602], ["O", 0.4349, 0.209, 0.2822], ["O", 0.0848, 0.281, 0.8939], ["O", 0.794, 0.4881, 0.0542], ["O", 0.7715, 0.5769, 0.4283], ["O", 0.7689, 0.7925, 0.181], ["O", 0.5713, 0.7347, 0.905], ["La", 0.6001, 0.1593, 0.9089], ["La", 0.9447, 0.6954, 0.0871], ["O", 0.2249, 0.0543, 0.0263], ["La", 0.0748, 0.1228, 0.1651], ["O", 0.7332, 0.8332, 0.4685], ["Y", 0.7228, 0.8444, 0.838], ["Y", 0.6191, 0.866, 0.3231], ["O", 0.8543, 0.3763, 0.5468], ["O", 0.3346, 0.4519, 0.3043], ["O", 0.9736, 0.3005, 0.1199], ["O", 0.3051, 0.1365, 0.5158]]}, "structure_after_r2scan": {"lattice_angstrom": [[11.454, 0.043, -0.045], [0.043, 11.155, 0.105], [-0.045, 0.105, 11.845]], "sites_fractional": [["Y", 0.4418, 0.2221, 0.6302], ["La", 0.9113, 0.9117, 0.4], ["O", 0.5188, 0.924, 0.1806], ["La", 0.4581, 0.3757, 0.1487], ["O", 0.8386, 0.0547, 0.5302], ["O", 0.0667, 0.5709, 0.976], ["O", 0.5572, 0.5681, 0.5278], ["La", 0.6198, 0.1577, 0.3415], ["O", 0.0958, 0.3587, 0.4594], ["Y", 0.4162, 0.5956, 0.3977], ["O", 0.0833, 0.8586, 0.1179], ["O", 0.2869, 0.6734, 0.1874], ["La", 0.9294, 0.1211, 0.9081], ["O", 0.0576, 0.584, 0.6203], ["O", 0.5977, 0.9682, 0.9471], ["O", 0.6716, 0.541, 0.7373], ["O", 0.3632, 0.6697, 0.729], ["O", 0.3173, 0.7657, 0.4306], ["O", 0.0781, 0.9285, 0.5648], ["Y", 0.966, 0.6489, 0.7812], ["La", 0.7156, 0.5793, 0.2254], ["O", 0.5276, 0.0692, 0.718], ["Y", 0.2503, 0.608, 0.8828], ["O", 0.8304, 0.6844, 0.9163], ["Y", 0.7051, 0.6857, 0.5967], ["O", 0.2659, 0.4466, 0.7818], ["Y", 0.6895, 0.4106, 0.4545], ["O", 0.6573, 0.1677, 0.1206], ["O", 0.7825, 0.0376, 0.7704], ["Y", 0.3892, 0.0679, 0.1429], ["La", 0.4471, 0.8574, 0.7846], ["Y", 0.3495, 0.97, 0.4502], ["Y", 0.1872, 0.0713, 0.6641], ["Y", 0.9438, 0.2181, 0.4691], ["O", 0.5407, 0.6773, 0.2873], ["O", 0.4289, 0.2185, 0.013], ["O", 0.0213, 0.1798, 0.6457], ["Y", 0.1652, 0.8979, 0.9511], ["O", 0.3711, 0.4021, 0.5417], ["O", 0.5317, 0.3338, 0.7602], ["O", 0.6168, 0.397, 0.2819], ["La", 0.1008, 0.3773, 0.6789], ["La", 0.9809, 0.5465, 0.4306], ["Y", 0.4532, 0.5032, 0.6826], ["O", 0.9233, 0.4555, 0.7862], ["O", 0.3262, 0.7923, 0.9491], ["O", 0.3039, 0.461, 0.0171], ["La", 0.4658, 0.7316, 0.0894], ["O", 0.8089, 0.2842, 0.3407], ["O", 0.294, 0.196, 0.7519], ["O", 0.8534, 0.9387, 0.9946], ["O", 0.0713, 0.0013, 0.8153], ["O", 0.9869, 0.5755, 0.2256], ["Y", 0.6788, 0.5639, 0.9249], ["Y", 0.1894, 0.8023, 0.2754], ["Y", 0.9374, 0.9719, 0.6749], ["O", 0.6206, 0.831, 0.6916], ["O", 0.7413, 0.9958, 0.291], ["O", 0.0081, 0.0819, 0.3479], ["O", 0.7817, 0.2775, 0.9004], ["O", 0.8598, 0.7877, 0.6981], ["La", 0.1737, 0.4964, 0.1645], ["Y", 0.9561, 0.4087, 0.9597], ["Y", 0.2726, 0.2868, 0.9098], ["Y", 0.6626, 0.0026, 0.6006], ["Y", 0.2724, 0.3018, 0.3938], ["O", 0.3131, 0.9204, 0.6358], ["O", 0.1907, 0.287, 0.2168], ["O", 0.5353, 0.9885, 0.4473], ["O", 0.6196, 0.2381, 0.533], ["O", 0.1252, 0.7471, 0.8106], ["O", 0.5651, 0.5434, 0.0759], ["O", 0.2672, 0.983, 0.2764], ["O", 0.0578, 0.746, 0.4005], ["Y", 0.7036, 0.9707, 0.1089], ["La", 0.7552, 0.3479, 0.7167], ["La", 0.1866, 0.7528, 0.5972], ["Y", 0.7893, 0.2963, 0.1568], ["O", 0.4292, 0.1965, 0.2765], ["O", 0.0822, 0.2848, 0.8885], ["O", 0.803, 0.4736, 0.0671], ["O", 0.7805, 0.5848, 0.4232], ["O", 0.7499, 0.7798, 0.1817], ["O", 0.5835, 0.7282, 0.9142], ["La", 0.5877, 0.1643, 0.8936], ["La", 0.9342, 0.723, 0.0844], ["O", 0.2302, 0.0621, 0.0285], ["La", 0.0965, 0.1169, 0.1813], ["O", 0.7317, 0.8365, 0.4826], ["Y", 0.7345, 0.8536, 0.8554], ["Y", 0.6185, 0.8486, 0.3362], ["O", 0.856, 0.3818, 0.5518], ["O", 0.339, 0.4579, 0.2975], ["O", 0.9466, 0.2322, 0.0832], ["O", 0.2975, 0.1449, 0.514]]}, "run_times": ["r²SCAN and HSE06 on the channel's crystal in our DFT code (8 atoms): 8 s on 16 vCPUs (Intel Xeon).", "melt, quench and vibrations of the glass with PET-MAD, 6 runs (95 atoms): 1,734 to 2,114 s each on 4 vCPUs (AMD EPYC).", "r²SCAN relaxation of the glass in our DFT code, 6 runs (95 atoms): 116 to 530 s each on 16 vCPUs (AMD EPYC, Intel Xeon).", "levels of the glass in our DFT code, once with HSE06 and twice with dielectric-dependent PBE0, 6 runs (95 atoms): 254 to 1,457 s each on 16 vCPUs (AMD EPYC, Intel Xeon).", "melt and quench of the insulator on the channel with PET-MAD, 10 runs (270 atoms): 1,200 to 3,669 s each on 16 vCPUs (AMD EPYC).", "r²SCAN relaxation of the stack in our DFT code, 10 runs (366 atoms): 205 to 463 s each on 16 vCPUs (AMD EPYC, Intel Xeon)."]}